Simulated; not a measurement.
{"formula": "CsMgPO4", "space_group": "P2_1/c", "property": "large polarons", "method": {"name": "r²SCAN, by Fröhlich's model and Feynman's solution of it, from the band masses, the Born charges and the vibrations at Γ", "program": "dft", "known_error": "In our tests on six simple semiconductors and halides, the electrons' coupling lay within 20% of the value that follows from measurements in five (listed by Devreese, arXiv:cond-mat/0004497) and was half of it in CuCl (whose measured phonon we took from memory), and holes, edges of d or f bands and compounds of Pb, Bi or Po weren't tested."}, "notes": ["Masses are in electron masses, at the polar phonons' energy from each band edge, and α is the Fröhlich coupling. The model leaves out short-range forces, which can trap a carrier whatever its α.", "Here k is in the reciprocal vectors of the cell that is given.", "The remaining notes are on the crystal's structure and ground state.", "The gap in r²SCAN is typically 20 to 30% too narrow, by our tests."], "caution": "Some of these results are doubtful; see the notes after them.", "structure": {"cell": {"a": 5.52, "b": 9.015, "c": 11.031, "beta": 119.34}, "sites": [["Cs", "4e", 0.0448, 0.0027, 0.2922], ["Mg", "4e", 0.3381, 0.6799, 0.5815], ["P", "4e", 0.3272, 0.2011, 0.0852], ["O", "4e", 0.0314, 0.2424, 0.4846], ["O", "4e", 0.3328, 0.0314, 0.0857], ["O", "4e", 0.4132, 0.2423, 0.732], ["O", "4e", 0.4716, 0.7385, 0.9625]], "relaxed_in": "r²SCAN", "starting_structure": "a measured one from the Crystallography Open Database"}, "values": {"electron_frohlich_coupling": 4.51, "electron_polaron_binding_meV": 152, "electron_polaron_mass_m_e": 1.4, "hole_frohlich_coupling": 17.6, "hole_polaron_binding_meV": null, "hole_polaron_mass_m_e": null, "mean_longitudinal_polar_phonon_meV": 32}, "ground_state": {"method": "r²SCAN", "program": "dft", "energy_above_hull_meV_per_atom": 0, "magnetic_order": "none"}, "notes_on_the_results": {"notes": ["ε∞ is 2.40 and ε₀ is 7.38, and 1/ε∞ − 1/ε₀, as a mean over directions, is 0.281. The longitudinal polar modes that screen most lie between 10 and 140 meV. One mean stands for them only roughly.", "Electrons, at Γ: the conductivity mass is 0.46, and α uses ⟨√m⟩² = 0.46. Summed over the polar modes, α is 4.51, and with a mean phonon of 32 meV the length √(ħ/2mω) is 16.2 Å. The polaron is bound by 152 meV, and its mass is 1.4.", "Holes, at the zone-boundary point k = (0.5, 0, 0): the conductivity mass is 5.6, and α uses ⟨√m⟩² = 7.1. Summed over the polar modes, α is 17.58, and with a mean phonon of 32 meV the length √(ħ/2mω) is 4.1 Å. The polaron is bound by 1140 meV, and its mass is 17000. With the band's anisotropy, the coupling is taken to add to the polaron's mass as α = 20.49 would in a round band. By direction and band, the masses run from about 3.2 to 22 or more, so one mass stands for them only roughly. The polaron's binding and mass count as no value, since so strongly coupled a carrier may well trap itself and hop, which a large polaron's model doesn't describe."]}, "run_times": {"this_property": ["r²SCAN DFPT Γ-point phonons, permittivity and Born charges with their ground state (28 atoms, 24 k-points, further k-points of its own for the field's response): 74 s on 16 vCPUs (AMD EPYC).", "r²SCAN single point with band energies, 2 runs (28 atoms, 24 k-points, bands at 105 k-points): 24 to 25 s each on 16 vCPUs.", "Together these used 33 vCPU-minutes."]}}